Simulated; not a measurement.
{"formula": "Zr2CuAl3", "space_group": "R-3m", "property": "relaxed structure and formation energy", "method": {"name": "r²SCAN", "program": "dft", "known_error": "On alloys and other crystals with few anions or none in our tests, it missed measured formation enthalpies by 0.05 eV per atom and volumes by 1.5% on average. Its competing phases and elements may have used one too. Put on one zero, their energies agreed within 0.13 meV per atom in nine of ten, but about one magnetic run in fifty ended in another state."}, "notes": ["A learned potential took the relaxation's first steps, and DFT finished it. No distortion of lower symmetry was looked for, except any that an order of spins or orbitals brings, so the crystal may be unstable against one.", "The hull is built from a list of measured and predicted phases of these elements, in the same method. Most of those were relaxed by a learned potential and then loosely by DFT, which in a few left the potential's cell as it was.", "In our tests the cohesive energies of 22 transition metals missed by 0.4 eV per atom on average, and a compound carries its elements' errors in proportion.", "The states at the Fermi level are averaged over about 0.1 eV.", "The formation energy is relative to ω-Zr (lower in r²SCAN than its usual form), fcc Cu and fcc Al."], "caution": "Some of these results are doubtful; see the notes after them.", "structure": {"cell": {"a": 5.311, "c": 12.464}, "sites": [["Zr", "6c", 0, 0, 0.3767], ["Cu", "3a", 0, 0, 0], ["Al", "9d", 0.5, 0, 0.5]], "relaxed_in": "r²SCAN", "before_relaxation": {"source": "a guess, made by putting other elements into another crystal's structure, and relaxing or resizing it with learned potentials", "space_group": "R-3m", "cell": {"a": 5.296, "c": 12.434}, "sites": [["Zr", "6c", 0, 0, 0.3748], ["Cu", "3a", 0, 0, 0], ["Al", "9d", 0.5, 0, 0.5]]}}, "values": {"formation_energy_eV_per_atom": -0.569, "energy_above_hull_meV_per_atom": 0, "cohesive_energy_eV_per_atom": 4.91, "band_gap_eV": 0.0, "states_at_fermi_level_per_eV_per_atom": 0.52, "unenhanced_sommerfeld_coefficient_mJ_per_K2_per_mol_of_atoms": 1.23, "density_g_per_cm3": 5.35, "volume_Å3_per_atom": 16.91, "magnetic_order": "ferromagnetic", "kind_of_order_is_decided_in_this_method": true, "net_moment_μB_per_formula_unit": 1.47, "dimensions_of_bonding": 3, "is_polar": false, "nearest_neighbours_Å": {"Cu–Al": 2.58, "Zr–Al": 3.03}, "neighbours": {"Zr": "9 Al (3 at 3.03 and 6 at 3.07 Å), 4 Zr (1 at 3.07 and 3 at 3.25 Å) and 3 Cu at 3.11 Å", "Cu": "6 Al at 2.58 Å and 6 Zr at 3.11 Å [icosahedron]", "Al": "2 Cu at 2.58 Å, 4 Al at 2.66 Å and 6 Zr (2 at 3.03 and 4 at 3.07 Å) [icosahedron]"}, "lowest_mixture_of_other_formulas": [{"formula": "ZrAl2", "space_group": "P6_3/mmc", "share_of_atoms": 0.5, "formation_energy_eV_per_atom": -0.607, "structure_is_from": "the Materials Project"}, {"formula": "ZrCuAl", "space_group": "P-62m", "share_of_atoms": 0.5, "formation_energy_eV_per_atom": -0.475, "structure_is_from": "Alexandria"}], "energy_above_that_mixture_meV_per_atom": -28}, "notes_on_the_results": {"notes": ["Learned potentials relaxed some other structures of this formula and put them higher, and DFT didn't calculate them, so one may still be lower. The nearest is in space group Cm, and is estimated to lie about 55 meV per atom higher.", "The relaxed crystal is itself among the listed phases, one built by analogy with a form of Hf₂CuAl₃.", "DFT often gives a metal weak moments that the real one lacks, so this one's may not be real."]}, "run_times": {"relaxation_and_ground_state": ["The learned potential PET-MAD, first guess at the structure, which DFT may not use (6 atoms): 16 s on 4 vCPUs (AMD EPYC).", "r²SCAN single point, 5 runs (6 atoms): from 7 s (448 k-points, light settings) to 23 s (1,024 k-points, spin-polarised) on 4 vCPUs (AMD EPYC), summing to 62 s.", "r²SCAN single point, 4 runs (spin-polarised): from 13 s (12 atoms, 256 k-points, light settings) to 30 s (24 atoms, 112 k-points, light settings) on 16 vCPUs (AMD EPYC), summing to 87 s.", "r²SCAN relaxation, 2 runs (spin-polarised, 5 steps): 9 s (6 atoms, 7×7×7 k-mesh) and 50 s (12 atoms, 192 k-points) on 16 vCPUs (AMD EPYC).", "r²SCAN single point, 3 runs (spin-polarised, light settings): from 30 s (12 atoms, 256 k-points) to 34 s (6 atoms, 448 k-points) on 4 vCPUs (AMD EPYC), summing to 95 s.", "r²SCAN single point, 3 runs (spin-polarised, light settings): from 20 s (12 atoms, 224 k-points) to 27 s (12 atoms, 256 k-points) on 16 vCPUs (AMD EPYC), summing to 68 s.", "r²SCAN single point with band energies (6 atoms, 1,024 k-points, bands at 247 k-points, spin-polarised): 16 s on 16 vCPUs (AMD EPYC).", "Together these used 73 vCPU-minutes."]}}